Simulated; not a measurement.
{"formula": "LaPdO3", "space_group": "Pnma", "property": "surface energy and work function", "of": {"face": "(0 0 1)", "termination": "2 O, with O at 0.55 Å beneath it as cut"}, "method": {"name": "r²SCAN on a slab", "program": "dft", "known_error": "In our r²SCAN tests, work functions were 0.2 eV too low on average and up to 0.7 (37 faces of 16 crystals), and five elements' mean surface energies within 21% of measurement; compounds' are untested."}, "notes": ["The surface stress is rough: in our test on one face of a metal, it went from 0.8 to 1.9 N/m with the mesh and the thickness.", "The cut breaks 13.0 La–O (2.41 to 2.64 Å) and 8.7 Pd–O (2.11 Å) bonds per nm², for the two new faces together.", "The slab is bare and stoichiometric. A learned potential (PET-OMat) chose its cut and starting positions, from which r²SCAN relaxed it. A reconstruction may have been missed, and no other thickness was tried."], "values": {"surface_energy_J_per_m2": 0.9, "work_function_eV": 5.25, "tensile_surface_stress_averaged_over_directions_N_per_m": 0.9, "outer_atoms_move_out_from_slab_middle_A": {"O": -0.27}}, "structure": {"cell": {"a": 5.919, "b": 7.805, "c": 5.632}, "sites": [["La", "4c", 0.0633, 0.25, 0.4833], ["Pd", "4a", 0, 0, 0], ["O", "4c", 0.467, 0.25, 0.6017], ["O", "8d", 0.2031, 0.5482, 0.6996]], "relaxed_in": "r²SCAN", "starting_structure": "a measured one from the Crystallography Open Database", "slab": {"atoms": 40, "thickness_A": 11.3, "surface_cell": {"a": 5.92, "b": 7.81, "gamma": 90.0}}}, "ground_state": {"method": "r²SCAN", "program": "dft", "energy_above_hull_meV_per_atom": 41, "magnetic_order": "none"}, "notes_on_the_results": {"notes": ["The slab has a gap of 0.20 eV, at whose middle the Fermi level is taken."]}, "run_times": {"this_property": ["The learned potential PET-OMat, first guess at the structure, which DFT may not use (20 atoms): 10 s on 4 vCPUs (AMD EPYC).", "The learned potential PET-OMat, screening and relaxations of candidate slabs, 4 runs: from 82 s (at most 112 atoms, 1 face) to 6.9 min (at most 112 atoms, 12 faces) on 16 vCPUs, summing to 13 min.", "r²SCAN relaxation in a fixed cell, 4 runs (cell with vacuum): from 44 s (40 atoms, 35 k-points, 6 steps) to 3.9 min (80 atoms, 28 k-points, 9 steps) on 16 vCPUs (AMD EPYC), summing to 6.9 min.", "r²SCAN single point, 8 runs: from 25 s (20 atoms, 840 k-points) to 3.5 min (80 atoms, 50 k-points, cell with vacuum) on 16 vCPUs (AMD EPYC), summing to 8.8 min.", "r²SCAN single point with band energies, 2 runs (40 atoms, 70 k-points, bands at 22 k-points, cell with vacuum): 69 to 75 s each on 16 vCPUs.", "Together these used 8.2 vCPU-hours.", "These runs were for 4 cuts of its faces together."]}}